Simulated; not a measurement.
{"formula": "YCu2AlGe", "space_group": "I4mm", "property": "plasma frequency and Fermi velocity", "method": {"name": "r²SCAN", "program": "The DFT code and BoltzTraP2 26.3.1", "known_error": "In our tests on 28 metals, its plasma frequencies missed the measured ones by 13% in the median and were mostly too high, most of all in the magnets Fe and FeSn, at 1.7 and 2.6 times the measured."}, "notes": ["BoltzTraP2 interpolated the bands from 264 irreducible k-points. The sums over the Fermi surface are at 300 K, without spin–orbit coupling. The plasma frequency is Drude's, unscreened. All electrons are taken to have one mean free path λ, which isn't calculated. Correlations that make electrons heavier are left out."], "values": {"plasma_frequency_eV": 5.85, "rms_fermi_velocity_1e5_m_per_s": 8.54, "resistivity_times_mean_free_path_1e-16_ohm_m2": 12.7, "lowest_plasma_frequency_eV": 5.33, "highest_plasma_frequency_eV": 6.77, "resistivity_times_mean_free_path_along_best_axis_1e-16_ohm_m2": 9.69, "resistivity_times_mean_free_path_along_worst_axis_1e-16_ohm_m2": 15.0}, "structure": {"cell": {"a": 4.071, "c": 10.191}, "sites": [["Y", "2a", 0, 0, 0], ["Cu", "4b", 0, 0.5, 0.2462], ["Al", "2a", 0, 0, 0.3733], ["Ge", "2a", 0, 0, 0.6166]], "relaxed_in": "r²SCAN", "starting_structure": "a calculated one from the Open Quantum Materials Database"}, "ground_state": {"method": "r²SCAN", "program": "dft", "energy_above_hull_meV_per_atom": 74, "magnetic_order": "none"}, "notes_on_the_results": {"notes": ["The plasma frequency is 5.33 eV in the ab plane and 6.77 along c, with a root mean square of 5.85. On their own k-mesh, these sums have 0.30 states per eV and atom at the Fermi level.", "The resistivity times λ is 15.0 × 10⁻¹⁶ Ω m² in the ab plane and 9.69 along c, with a harmonic mean of 12.7."]}, "run_times": {"this_property": ["r²SCAN single point with band energies, 3 runs (5 atoms, 512 k-points): from 11 s (bands at 89 k-points) to 25 s (bands at 320 k-points) on 4 vCPUs (AMD EPYC), summing to 57 s.", "BoltzTraP2, band interpolation and Boltzmann transport, 2 runs (5 atoms, 3 bands): 7 s (89 irreducible k-points) and 9 s (264 irreducible k-points) on 4 vCPUs (AMD EPYC).", "Together these used 4.9 vCPU-minutes."]}}